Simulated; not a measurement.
{"formula": "LiTl4Pa3Se8", "space_group": "R-3m", "property": "magnetic ground state among collinear orders", "method": {"name": "r²SCAN+rVV10", "program": "dft", "known_error": "On compounds of Ce, Yb and the actinides in our tests, it told rightly whether a magnet has a net moment or is an antiferromagnet in 29 of 41, and gave moments to 30 of 43 that have no magnetic order. Its competing phases and elements may have used any of our builds. Put on one zero, their energies agreed within 0.13 meV per atom in nine of ten, but about one magnetic run in fifty ended in another state."}, "notes": ["The moments are spins alone, and a site's is that within a sphere whose radius is about 0.4 of its atom's shortest bond.", "The values with spin–orbit coupling rest on a further run, with no atom moved and the spins started along c. All the others leave it out.", "Few compounds of Pa have been made, so a missing competing phase is likelier than usual.", "A partly filled 5f shell has several states in r²SCAN, and a calculation can end in one that is up to 0.1 eV per atom above the lowest, with another gap and another ranking of the magnetic orders.", "The moments on protactinium are the spins alone, without the orbital moment, which opposes the spin and is usually as large or larger. The real moments on protactinium, and their order, may be quite different, or they may vanish.", "r²SCAN puts the filled 5f levels of protactinium too high and the empty ones too low, which can close a gap.", "r²SCAN+rVV10 can give a metal moments that are too large, or that the real one lacks, and can choose the wrong order."], "caution": "Some of these results are doubtful; see the notes after them.", "values": {"magnetic_order": "antiferromagnetic", "kind_of_order_is_decided_in_this_method": false, "net_moment_μB_per_formula_unit": 0.0, "site_moments_μB": {"Pa": [1.07, -1.07]}, "with_spin_orbit": {"sizes_of_spin_moments_μB": {"Pa": 0.96}}, "without_it_on_the_same_k_points": {"sizes_of_spin_moments_μB": {"Pa": 1.07}}, "list_of_orders": [{"order": "the ground state's order (spins opposed in none of the Pa–Pa pairs at 4.13 Å and all at 8.13 Å)", "energy_meV_per_magnetic_atom": -0.1}, {"order": "parallel spins", "energy_meV_per_magnetic_atom": 0}, {"order": "spins opposed in 1/3 of the Pa–Pa pairs at 4.13 Å and 1/3 at 8.13 Å", "energy_meV_per_magnetic_atom": 55}, {"order": "spins opposed in 1/3 of the Pa–Pa pairs at 4.13 Å and 1/6 at 8.13 Å", "energy_meV_per_magnetic_atom": 56}]}, "structure": {"cell": {"a": 8.26, "c": 23.316}, "sites": [["Li", "3a", 0, 0, 0], ["Tl", "3b", 0, 0, 0.5], ["Tl", "9d", 0.5, 0, 0.5], ["Pa", "9e", 0.5, 0, 0], ["Se", "6c", 0, 0, 0.2628], ["Se", "18h", 0.1653, 0.8347, 0.5982]], "relaxed_in": "r²SCAN+rVV10", "starting_structure": "a calculated one from the Alexandria database"}, "ground_state": {"method": "r²SCAN+rVV10", "program": "dft", "energy_above_hull_meV_per_atom": 37}, "notes_on_the_results": {"notes": ["By their coarse meshes of k-points, the list's energies can be several meV off.", "The magnetic order is undecided, since the lowest states are too close to rank with confidence. One of them has a net moment of 4.0 μB per formula unit, and the values are for another. Spins are parallel out to 7.15 Å, and opposed in all of the Pa–Pa pairs at 8.13 Å and in none at 8.26 Å. The spins form alternating (001) layers, 7.8 Å apart.", "This is the lowest state found from seven collinear starts. The list's distances and energies, per Pa, are from rougher runs with fewer k-points, on the structure relaxed from parallel spins. With the full k-points, and relaxed only where that promised a gain, this state lies 1.0 meV per Pa below parallel spins. Relaxing this order promised next to no gain, so its structure is the one to which the parallel start relaxed. The list leaves out further states, from +72 up."]}}